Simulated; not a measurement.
{"formula": "BaRhGa", "space_group": "P2_13", "property": "orbital make-up of the electronic states", "method": {"name": "r²SCAN, with Löwdin's projections of the states", "program": "our DFT code", "known_error": "In our tests on 61 crystals, our DFT code and VASP agreed within 0.05 eV on a centre and 1 point on a share nine times in ten, but another choice of orbitals often changes a share by 10 to 60% of itself, and typically moves a centre by 0.1 eV, or by 0.3 for an early metal's d and 0.7 for a metal's p."}, "notes": ["Our DFT code projects the states on free atoms' orbitals, made orthogonal by Löwdin's method, and our own script averages over energy, so counts and shares are approximate.", "A shell's centre is the mean energy of the middle 80% of its filled states, over all its element's atoms, and its marks are the means around their 10% and 90% points. Its count includes its share of the bonds, so a formally empty shell has one too.", "Energies are from the Fermi level, and states are counted down to −12 eV, or −17 for Ba 5p, Ga 4s and Ga 4p. A shell may have gaps between its marks, so its centre is a mean and needn't be a level. Weight in a distant band can pull a mark far out, and the centre too.", "Densities of states are of both spins, and are converged to about 5%, except beside narrow peaks and in dips. Those at the Fermi level are averaged over about 0.1 eV, so beside a steep edge they take in its tail.", "The rest of the states lies in shells that aren't named, such as most elements' outer s, or in no orbital, as between the atoms. Most metals' empty p shells aren't projected on, so their neighbours' counts and shares take in part of that weight.", "The empty d shell of Ba is projected on for the shares, and not for the counts.", "The d shell of Ba is wide enough to take in part of the neighbours' states, so its weight at the Fermi level can be too high.", "These states are calculated without spin–orbit coupling, which would split Ba 5p."], "values": {"filled_shells": {"Ba 5p": {"electrons_per_atom": 5.9, "centre_eV": -13.71, "lower_mark_eV": -14.0, "upper_mark_eV": -13.3}, "Rh 4d": {"electrons_per_atom": 8.7, "centre_eV": -2.09, "lower_mark_eV": -3.2, "upper_mark_eV": -1.3}, "Ga 4s": {"electrons_per_atom": 1.4, "centre_eV": -6.4, "lower_mark_eV": -7.0, "upper_mark_eV": -3.6}, "Ga 4p": {"electrons_per_atom": 2.3, "centre_eV": -2.22, "lower_mark_eV": -4.9, "upper_mark_eV": -0.3}}, "states_at_the_fermi_level_per_eV_per_atom": 0.58, "mean_states_per_eV_per_atom_in_ranges_from_the_fermi_level": {"−1.5 to 0 eV": 0.54, "−0.3 to 0 eV": 0.41, "0 to 0.3 eV": 0.65, "0 to 1.5 eV": 0.53}, "shares_at_the_fermi_level_percent": {"Ga 4p": 38, "Rh 4d": 25, "Ba 5d": 24, "Ga 4s": 4, "the rest": 10}, "states_at_the_fermi_level_per_eV_per_atom_of_its_element": {"Ba 5d": 0.41, "Rh 4d": 0.42, "Ga 4s": 0.063, "Ga 4p": 0.65}}, "structure": {"cell": {"a": 6.791}, "sites": [["Ba", "4a", 0.0912, 0.0912, 0.0912], ["Rh", "4a", 0.8347, 0.8347, 0.8347], ["Ga", "4a", 0.4002, 0.4002, 0.4002]], "relaxed_in": "r²SCAN", "starting_structure": "a calculated one from the Alexandria database"}, "ground_state": {"method": "r²SCAN", "program": "our DFT code", "energy_above_hull_meV_per_atom": 59, "magnetic_order": "none"}, "notes_on_the_results": {"notes": ["Within 1.5 eV of the Fermi level the density of states, per eV and atom and averaged over about 0.1 eV, is highest (1.94) at the lower end of that range. Within 1.5 eV of the Fermi level it is lowest (0.18) at −0.70 eV.", "The remaining notes are on the crystal's structure and ground state.", "The crystal lies 59 meV per atom above another structure of this formula, one from OQMD in space group P4/nmm."]}, "run_times": {"this_property": ["Our DFT code, r²SCAN single point with density of states, 2 runs (12 atoms, 6×6×6 k-mesh, 10×10×10 k-mesh for the density of states): 63 to 72 s each on 16 vCPUs (Intel Xeon).", "Of these, the runs added for the analysis of the shells (methods run: r²SCAN) used 17 vCPU-minutes.", "Of these, the runs added for the analysis of the Fermi level (methods run: r²SCAN) used 19 vCPU-minutes.", "A calculation may also rest on runs that weren't added for it."]}}